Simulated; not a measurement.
{"formula": "Cr7C3", "space_group": "Pnma", "property": "vacancy", "of": {"defect": "Cr vacancy", "charge": 0}, "method": {"name": "r²SCAN supercell, relaxed in a fixed cell", "program": "dft", "known_error": "In 25 pure metals the vacancy's energy was 0.3 eV from the measured one on average and up to 1.1 eV off; no alloy or metallic compound was checked, and of magnetic compounds only two oxides, whose O vacancies were 0.3 and 0.9 eV too high."}, "notes": ["Those differ slightly, which adds to the error of any difference between the runs, and can by itself fail a check.", "An element's sites are numbered in the order in which the structure lists them.", "The remaining notes are on the crystal's structure and ground state.", "r²SCAN puts the magnetic metals Cr, Fe and Co too low in energy beside many of their compounds, so one that has been made can seem unstable, most of all where that element is among its competing phases.", "r²SCAN can give a metal moments that are too large, or that the real one lacks, and can choose the wrong order."], "structure": {"cell": {"a": 4.501, "b": 6.944, "c": 11.961}, "sites": [["Cr", "4c", 0.0566, 0.25, 0.1235], ["Cr", "4c", 0.2561, 0.25, 0.7027], ["Cr", "4c", 0.2704, 0.25, 0.9141], ["Cr", "8d", 0.0485, 0.0642, 0.3103], ["Cr", "8d", 0.2527, 0.0665, 0.5171], ["C", "4c", 0.4584, 0.25, 0.063], ["C", "8d", 0.035, 0.0319, 0.8486]], "relaxed_in": "r²SCAN", "starting_structure": "a measured one from the Crystallography Open Database"}, "values": {"formation_energy_with_its_atom_put_in_its_element_eV": null, "element_as": null, "change_of_net_moment_muB": null}, "ground_state": {"method": "r²SCAN", "program": "dft", "energy_above_hull_meV_per_atom": 77, "magnetic_order": "antiferromagnetic"}, "notes_on_the_results": {"notes": ["Its energy isn't settled. It changes the moments of atoms over 5.0 Å away by up to 1.1 μB, so the supercell has left the crystal's magnetic state. In a supercell of 80 atoms that repeats every 8.3 Å, the calculation gave 1.27 eV for the vacancy on Cr5, against antiferromagnetic bcc Cr (space group Im-3m). The vacancy is set against the supercell relaxed without it, which lies 0.06 eV under the undistorted crystal. The cell's net moment changed by 0.37 μB. A lone vacancy's energy in this crystal may be very different, so nothing here counts as a value. A learned potential (PET-OMat) gave DFT its first guess."]}, "run_times": {"this_property": ["The learned potential PET-OMat, relaxations of a supercell with a vacancy (79 atoms, 7 defect positions): 3.6 min on 16 vCPUs (Intel Xeon).", "r²SCAN relaxation in a fixed cell, 2 runs (79 atoms, 24 k-points, spin-polarised, 7 steps): 14 min each on 16 vCPUs (AMD EPYC).", "r²SCAN relaxation in a fixed cell, with its SCF unconverged, 8 runs (79 atoms, 24 k-points, spin-polarised): 37 min to 1.9 h each on 16 vCPUs (AMD EPYC), summing to 8.7 h.", "r²SCAN relaxation in a fixed cell, out of memory, 4 runs (79 atoms, 24 k-points, spin-polarised): 6 to 11 s each on 32 vCPUs (AMD EPYC), summing to 31 s.", "r²SCAN relaxation in a fixed cell (79 atoms, 24 k-points, spin-polarised, 10 steps): 4.8 h on 32 vCPUs (Intel Xeon).", "r²SCAN relaxation in a fixed cell, unfinished (79 atoms, 24 k-points, spin-polarised): 5.0 h on 16 vCPUs (AMD EPYC).", "r²SCAN single point, 2 runs (40 atoms, spin-polarised): 2.2 min (48 k-points) and 11 min (490 k-points) on 16 vCPUs (AMD EPYC).", "r²SCAN single point, 3 runs (79 atoms, 24 k-points, spin-polarised): 5.1 to 5.9 min each on 16 vCPUs (AMD EPYC), summing to 16 min.", "r²SCAN single point, 3 runs (245 k-points, spin-polarised): from 16 min (80 atoms) to 21 min (79 atoms) on 32 vCPUs (AMD EPYC), summing to 58 min.", "r²SCAN relaxation in a fixed cell, 3 runs (24 k-points, spin-polarised): from 15 min (79 atoms, 11 steps) to 20 min (79 atoms, 12 steps) on 16 vCPUs (AMD EPYC), summing to 55 min.", "Together these used 436 vCPU-hours.", "Its runs, timed or not, include those on the perfect crystal, but not any shared ones behind its element's energy."]}}